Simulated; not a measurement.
{"formula": "Ag3TaS4", "space_group": "P-43m", "property": "point defect", "of": {"defect": "W on Ta's site"}, "method": {"name": "HSE06 supercell at one k-point, with the atoms held where r²SCAN+rVV10 left them after a search in PBEsol, and corrected for its size", "program": "VASP 6.6.1, with our DFT code for the band gap and the permittivities, and pydefect 0.10.1 for the correction"}, "notes": ["Charges from +1 to −1 were calculated, in a supercell of 48 atoms whose images lie 10.4 Å apart. There, at one mean-value k-point, away from Γ, VASP relaxed ten defect structures with PBEsol, and then, with r²SCAN+rVV10, the best at each charge that the defect held. A relaxation stops, often at its first step in the second functional, once it is predicted to gain under 4 meV more in the first or 8 meV in the second, and that gain is counted. One that runs out of steps may have up to 50 meV left. The size correction (after Kumagai and Oba) uses a static permittivity of 4.9.", "Where W has a partly filled d or f shell, its levels are less sure, since its structures and spins come from semilocal functionals, and a hybrid too can misplace such a shell.", "Each charge's spin was chosen at a k-point that splits degenerate levels, and in PBEsol unless another came close there, so a higher one may be the true one. Only the nearest neighbours are listed, so longer bonds may be left out.", "Spin–orbit coupling is left out, though it is strong in the 5d shell of W, so any level or spin that involves that shell is less sure.", "The remaining notes are on the crystal's structure and ground state.", "r²SCAN+rVV10 puts Cu's and Ag's filled d levels too high, so such a compound's gap is typically 0.6 to 1.1 eV too narrow, and can close."], "caution": "Some of these results are doubtful; see the notes after them.", "structure": {"cell": {"a": 6.015}, "sites": [["Ag", "3c", 0, 0.5, 0.5], ["Ta", "1b", 0.5, 0.5, 0.5], ["S", "4e", 0.2762, 0.2762, 0.2762]], "relaxed_in": "r²SCAN+rVV10", "starting_structure": "a calculated one, made by putting other elements into a structure from the Materials Project or the Crystallography Open Database and relaxing it with the learned potential PET-OMat"}, "values": {"host_band_gap_eV": 2.78, "stable_charges": [1, 0, -1], "transition_levels": [{"charges": "+1/0", "above_valence_band_eV": 1.15, "below_conduction_band_eV": 1.63}, {"charges": "0/-1", "above_valence_band_eV": 2.45, "below_conduction_band_eV": 0.33}]}, "ground_state": {"method": "r²SCAN+rVV10", "program": "our DFT code", "energy_above_hull_meV_per_atom": 34, "magnetic_order": "none"}, "notes_on_the_results": {"notes": ["VASP then ran HSE06 on three of the defect's structures and on the perfect cell, with the atoms held. Those are the states that were stable in r²SCAN or might become so, with any other spin that lay lowest in PBEsol but that neither of the two could hold, and the hybrid hasn't tested any other charge. The valence-band top is the perfect cell's highest level, moved by r²SCAN's step from its k-point to the true top, and the gap of 2.8 eV is HSE06's by our DFT code. These values leave out spin–orbit coupling, which narrows the ground state's gap by 0.05 eV.", "As the Fermi level rises through the gap, the defect's charge goes from +1 to 0, then −1. (+1/0) lies 1.15 eV above the valence-band top and 1.63 eV below the conduction-band bottom. (0/−1) lies 2.45 eV above the valence-band top and 0.33 eV below the conduction-band bottom.", "Counting from the valence-band top, the study from r²SCAN+rVV10's energies, in the same gap, has (+1/0) at 1.25 eV; (0/−1) at 2.37 eV.", "At a charge of +1, it has 4 S at 2.28 Å, where Ta had 4 S at 2.33 Å. At a charge of 0, with one unpaired electron and 84% of the atoms' spin on one W, it has 4 S at 2.31 Å, where Ta had 4 S at 2.33 Å. At a charge of −1, with two unpaired electrons and 85% of the atoms' spin on one W, it has 4 S at 2.35 Å, where Ta had 4 S at 2.33 Å.", "HSE06 often makes so wide a gap too narrow, by a few tenths of an eV or, in the widest, by over 2 eV, so levels may lie further from one edge or both than is given, and one just inside the true gap may be missed."], "on_the_method": {"known_error": "Twenty donors' levels were 0.13 eV from measured ones on average, but the eight deeper than 0.1 eV were 0.3 off and the worst 1.2."}}, "run_times": {"this_property": ["Our DFT code, r²SCAN single point, 2 runs (8 atoms): 7 s (54 k-points) and 8 s (256 k-points) on 4 vCPUs (AMD EPYC).", "Our DFT code, r²SCAN single point with band energies, 3 runs (8 atoms, 54 k-points): from 7 s (bands at 6 k-points) to 11 s (bands at 4 k-points) on 4 vCPUs, summing to 26 s.", "Our DFT code, HSE06 single point with band energies (8 atoms, 54 k-points, bands at 2 k-points): 42 s on 16 vCPUs (AMD EPYC).", "Our DFT code, r²SCAN single point with band energies (8 atoms, 5×5×5 k-mesh, bands at 4 k-points): 6 s on 4 vCPUs (AMD EPYC).", "Our DFT code, r²SCAN DFPT Γ-point phonons, permittivity and Born charges with their ground state (8 atoms, 5×5×5 k-mesh, further k-points of its own for the field's response): 24 s on 16 vCPUs (AMD EPYC).", "pydefect, finite-size charge corrections, 12 runs: 2 to 3 s each on 4 vCPUs (AMD EPYC), summing to 32 s.", "Its runs, timed or not, include those on the perfect crystal, and the semilocal search for the defect's structures."]}}